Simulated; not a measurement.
{"material": "monolayer MoSi₂N₄ on TiTe₂", "family": "contacts to monolayer semiconductors", "design": {"channel": "MoSi2N4", "contact": "TiTe2", "face": null}, "system": "monolayer MoSi₂N₄ on TiTe₂", "channel": "MoSi₂N₄", "contact": "TiTe₂", "contact_structure": "1T", "contact_face": "(0001)", "method": "One unstrained sheet on a slab of the contact, relaxed in r²SCAN+rVV10 by our DFT code, with 0.1 eV of Gaussian smearing, from a structure that the learned potential PET-MAD had chosen and relaxed. The free sheet's HSE06 band edges, with spin–orbit shifts from r²SCAN in VASP, are placed by the electrostatic potential at the sheet's innermost atoms. The values are the cells' weighted mean.", "check_against_measurements": {"summary": "Against published spectra of 18 monolayers on clean conductors (such as those of Bruix et al.), hole barriers were 0.20 eV off (root mean square, and 0.64 at worst), and the change from one channel to another 0.13 eV off, while three monolayer transistors' electron barriers (Xing et al. and Liu et al.) were 0.16 to 0.63 eV under the calculated ones. The change from one contact to another is much less sure: in those spectra it was 0.23 eV off, no better than predicting no change (0.20), and in devices, mostly of thicker flakes that were calculated as one sheet, it was 0.34 eV off against 0.42, a gain that rests on one laboratory's series, with only 5 of 14 large calculated changes measured at half their size or more. One more measured contact gave no result, as its relaxation didn't settle. A later comparison, with one spectrum each of MoSSe, WSSe, PtTe₂, phosphorene, arsenene and PbI₂ (such as that of Sakano et al.), was worse: their hole barriers were 0.38 eV off (0.73 for phosphorene), and a change of channel 0.41 eV, against 0.73 for predicting none. Beyond those, only the dichalcogenides of Mo and W, PtSe₂, InSe and GaSe were compared. The other properties, the metallic compounds and most of the other contacts weren't.", "properties": {"electron barrier": {"bar": "missed, with an error of 0.23 eV in a change of contact in spectra, against 0.20 for predicting no change, though it met the bar in devices and, over all the spectra, for a change of channel", "least_change_taken_as_resolved": "0.45 eV"}, "hole barrier": {"bar": "missed, with an error of 0.23 eV in a change of contact in spectra, against 0.20 for predicting no change, though it met the bar in devices and, over all the spectra, for a change of channel", "least_change_taken_as_resolved": "0.45 eV"}}, "failed": {"a barrier's change between two contacts, against spectra": "an error in a change of 0.23 eV, against a bar of 0.40 and 0.20 for predicting no change, though it beat that against devices"}}, "limits": "This is an ideal, clean and static contact to an undoped sheet, unlike a metal that is evaporated straight onto one. The free sheet's edges are moved rigidly, which leaves out the contact's screening of the gap and the mixing of their states. Barriers read from transistors can be far lower. Only pure Fe, Co and Ni have spin, and no charge density wave is looked for, though a contact's free top layer can relax into one. The sheet can shift one thin slab's work function by up to about 0.3 eV.", "definitions": "The electron barrier is the sheet's conduction edge less the Fermi level, and the hole barrier the Fermi level less its valence edge. The spacing is between the two facing planes of atoms. The work of separation parts the two without letting either relax.", "free_sheet": {"structure": "MoSi₂N₄ type (α₁)", "lattice_A": [2.889, 2.889], "ionisation_energy_eV": 5.873, "electron_affinity_eV": 3.496}, "values": {"electron_barrier_eV": 1.367, "hole_barrier_eV": 1.01, "work_function_of_slab_underside_eV": 5.024, "vacuum_level_change_on_adding_sheet_eV": -0.162, "rigid_work_of_separation_J_per_m2": 0.278, "spacing_between_outer_planes_A": 3.543}, "cells": [{"contact_thickness": "2 layers", "contact_strains": [-0.0003, -0.0003], "area_A2": 86.75, "weight": 1, "values": {"electron_barrier_eV": 1.367, "hole_barrier_eV": 1.01, "work_function_of_slab_underside_eV": 5.024, "vacuum_level_change_on_adding_sheet_eV": -0.162, "rigid_work_of_separation_J_per_m2": 0.278, "spacing_between_outer_planes_A": 3.543}, "largest_force_eV_per_A": 0.006, "structure_from_learned_potential": {"cell_A": [[0.0, 10.009, 0.0], [-8.668, -5.004, 0.0], [0.0, 0.0, 34.734]], "symbols": ["Mo", "N", "Si", "N", "N", "Si", "N", "Mo", "N", "Si", "N", "N", "Si", "N", "Mo", "N", "Si", "N", "N", "Si", "N", "Mo", "N", "Si", "N", "N", "Si", "N", "Mo", "N", "Si", "N", "N", "Si", "N", "Mo", "N", "Si", "N", "N", "Si", "N", "Mo", "N", "Si", "N", "N", "Si", "N", "Mo", "N", "Si", "N", "N", "Si", "N", "Mo", "N", "Si", "N", "N", "Si", "N", "Mo", "N", "Si", "N", "N", "Si", "N", "Mo", "N", "Si", "N", "N", "Si", "N", "Mo", "N", "Si", "N", "N", "Si", "N", "Te", "Te", "Te", "Te", "Te", "Te", "Te", "Ti", "Ti", "Ti", "Ti", "Ti", "Ti", "Ti", "Te", "Te", "Te", "Te", "Te", "Te", "Te", "Te", "Te", "Te", "Te", "Te", "Te", "Te", "Ti", "Ti", "Ti", "Ti", "Ti", "Ti", "Ti", "Te", "Te", "Te", "Te", "Te", "Te", "Te"], "positions_A": [[-8.29, -2.846, 24.236], [-8.291, -1.177, 25.495], [-8.29, -1.178, 27.229], [-6.845, -2.012, 27.734], [-8.291, -1.176, 22.978], [-8.29, -1.176, 21.243], [-6.846, -2.009, 20.75], [-5.4, -2.845, 24.234], [-5.401, -1.176, 25.494], [-5.401, -1.178, 27.228], [-3.956, -2.012, 27.733], [-5.4, -1.175, 22.972], [-5.398, -1.175, 21.234], [-3.954, -2.009, 20.737], [-6.844, -0.343, 24.232], [-6.845, 1.325, 25.492], [-6.846, 1.324, 27.227], [-5.401, 0.49, 27.732], [-6.846, 1.326, 22.967], [-6.844, 1.326, 21.226], [-5.4, 0.491, 20.733], [-8.289, 2.158, 24.231], [-8.29, 3.826, 25.494], [-8.29, 3.826, 27.228], [-6.845, 2.992, 27.732], [-8.29, 3.827, 22.972], [-8.287, 3.828, 21.235], [-6.843, 2.996, 20.733], [-3.955, -0.343, 24.232], [-3.957, 1.325, 25.492], [-3.957, 1.324, 27.227], [-2.512, 0.49, 27.733], [-3.956, 1.326, 22.967], [-3.953, 1.325, 21.227], [-2.504, 0.49, 20.742], [-5.4, 2.158, 24.229], [-5.401, 3.827, 25.492], [-5.401, 3.826, 27.227], [-3.956, 2.992, 27.732], [-5.401, 3.828, 22.967], [-5.398, 3.829, 21.227], [-3.952, 2.994, 20.734], [-6.844, 4.66, 24.232], [-6.846, 6.329, 25.495], [-6.846, 6.328, 27.229], [-5.4, 5.494, 27.733], [-6.845, 6.331, 22.978], [-6.842, 6.332, 21.243], [-5.399, 5.501, 20.741], [-1.066, -0.345, 24.234], [-1.068, 1.324, 25.495], [-1.067, 1.324, 27.229], [0.378, 0.49, 27.734], [-1.067, 1.325, 22.978], [-1.064, 1.324, 21.244], [0.382, 0.494, 20.751], [-2.512, 2.158, 24.232], [-2.513, 3.827, 25.494], [-2.512, 3.826, 27.228], [-1.067, 2.992, 27.734], [-2.513, 3.828, 22.973], [-2.51, 3.828, 21.235], [-1.064, 2.991, 20.751], [-3.956, 4.661, 24.232], [-3.957, 6.329, 25.494], [-3.956, 6.328, 27.228], [-2.511, 5.494, 27.733], [-3.956, 6.331, 22.972], [-3.953, 6.332, 21.235], [-2.51, 5.495, 20.738], [-1.068, 4.661, 24.234], [-1.067, 6.329, 25.494], [-1.067, 6.328, 27.228], [0.378, 5.495, 27.733], [-1.068, 6.33, 22.972], [-1.066, 6.33, 21.235], [0.376, 5.494, 20.741], [-2.511, 7.163, 24.233], [-2.512, 8.832, 25.494], [-2.512, 8.83, 27.228], [-1.067, 7.997, 27.733], [-2.511, 8.831, 22.972], [-2.508, 8.831, 21.235], [-1.063, 7.998, 20.738], [-0.013, -0.002, 17.171], [-1.244, 3.589, 17.17], [-3.724, 0.728, 17.171], [-6.187, -2.143, 17.171], [-2.482, 7.154, 17.181], [-4.964, 4.288, 17.172], [-7.425, 1.434, 17.172], [-1.659, 1.429, 15.47], [-2.902, 5.003, 15.467], [-5.372, 2.139, 15.453], [-7.844, -0.723, 15.469], [-4.127, -1.434, 15.466], [-6.616, 5.71, 15.469], [-0.421, 7.85, 15.467], [-2.066, -0.712, 13.747], [-3.302, 2.865, 13.742], [-5.781, -0.002, 13.742], [-8.259, -2.858, 13.748], [-4.546, 6.436, 13.747], [-7.025, 3.577, 13.742], [-0.829, 5.719, 13.747], [0.0, 0.0, 10.432], [-1.238, 3.575, 10.432], [-3.715, 0.715, 10.432], [-6.191, -2.145, 10.432], [-2.476, 7.149, 10.432], [-4.953, 4.29, 10.432], [-7.43, 1.43, 10.432], [-1.651, 1.43, 8.719], [-2.889, 5.004, 8.719], [-5.366, 2.145, 8.719], [-7.842, -0.715, 8.719], [-4.128, -1.43, 8.719], [-6.604, 5.719, 8.719], [-0.413, 7.864, 8.719], [-2.064, -0.715, 7.0], [-3.302, 2.86, 7.0], [-5.779, 0.0, 7.0], [-8.255, -2.86, 7.0], [-4.54, 6.434, 7.0], [-7.017, 3.575, 7.0], [-0.826, 5.719, 7.0]]}, "structure_after_dft": {"cell_A": [[0.0, 10.009, 0.0], [-8.668, -5.004, 0.0], [0.0, 0.0, 34.734]], "symbols": ["Mo", "N", "Si", "N", "N", "Si", "N", "Mo", "N", "Si", "N", "N", "Si", "N", "Mo", "N", "Si", "N", "N", "Si", "N", "Mo", "N", "Si", "N", "N", "Si", "N", "Mo", "N", "Si", "N", "N", "Si", "N", "Mo", "N", "Si", "N", "N", "Si", "N", "Mo", "N", "Si", "N", "N", "Si", "N", "Mo", "N", "Si", "N", "N", "Si", "N", "Mo", "N", "Si", "N", "N", "Si", "N", "Mo", "N", "Si", "N", "N", "Si", "N", "Mo", "N", "Si", "N", "N", "Si", "N", "Mo", "N", "Si", "N", "N", "Si", "N", "Te", "Te", "Te", "Te", "Te", "Te", "Te", "Ti", "Ti", "Ti", "Ti", "Ti", "Ti", "Ti", "Te", "Te", "Te", "Te", "Te", "Te", "Te", "Te", "Te", "Te", "Te", "Te", "Te", "Te", "Ti", "Ti", "Ti", "Ti", "Ti", "Ti", "Ti", "Te", "Te", "Te", "Te", "Te", "Te", "Te"], "positions_A": [[-8.295, -2.851, 24.197], [-8.295, -1.182, 25.44], [-8.295, -1.182, 27.174], [-6.85, -2.017, 27.67], [-8.296, -1.182, 22.954], [-8.296, -1.183, 21.221], [-6.853, -2.016, 20.73], [-5.405, -2.85, 24.195], [-5.405, -1.182, 25.438], [-5.406, -1.183, 27.172], [-3.961, -2.017, 27.669], [-5.405, -1.182, 22.949], [-5.406, -1.182, 21.215], [-3.962, -2.015, 20.718], [-6.85, -0.348, 24.194], [-6.85, 1.32, 25.437], [-6.85, 1.32, 27.172], [-5.406, 0.486, 27.668], [-6.851, 1.32, 22.946], [-6.851, 1.32, 21.211], [-5.406, 0.485, 20.716], [-8.295, 2.153, 24.193], [-8.295, 3.821, 25.438], [-8.295, 3.822, 27.173], [-6.85, 2.988, 27.668], [-8.295, 3.821, 22.95], [-8.294, 3.822, 21.216], [-6.85, 2.989, 20.716], [-3.961, -0.348, 24.193], [-3.962, 1.32, 25.437], [-3.961, 1.319, 27.172], [-2.517, 0.485, 27.669], [-3.961, 1.319, 22.946], [-3.96, 1.319, 21.211], [-2.513, 0.485, 20.722], [-5.406, 2.154, 24.191], [-5.405, 3.821, 25.437], [-5.406, 3.822, 27.172], [-3.961, 2.987, 27.668], [-5.406, 3.822, 22.946], [-5.405, 3.823, 21.211], [-3.96, 2.987, 20.716], [-6.85, 4.655, 24.194], [-6.85, 6.324, 25.44], [-6.85, 6.324, 27.174], [-5.405, 5.489, 27.669], [-6.85, 6.325, 22.954], [-6.85, 6.326, 21.221], [-5.407, 5.493, 20.721], [-1.072, -0.349, 24.195], [-1.072, 1.319, 25.44], [-1.072, 1.319, 27.174], [0.373, 0.485, 27.67], [-1.072, 1.319, 22.954], [-1.071, 1.319, 21.222], [0.375, 0.488, 20.731], [-2.517, 2.154, 24.194], [-2.517, 3.822, 25.438], [-2.516, 3.822, 27.173], [-1.072, 2.988, 27.67], [-2.517, 3.822, 22.95], [-2.517, 3.821, 21.216], [-1.071, 2.985, 20.731], [-3.962, 4.656, 24.193], [-3.961, 6.324, 25.438], [-3.961, 6.324, 27.172], [-2.516, 5.49, 27.669], [-3.961, 6.325, 22.948], [-3.961, 6.325, 21.214], [-2.517, 5.489, 20.718], [-1.072, 4.656, 24.195], [-1.072, 6.324, 25.438], [-1.072, 6.324, 27.172], [0.373, 5.49, 27.669], [-1.073, 6.324, 22.948], [-1.073, 6.323, 21.214], [0.37, 5.487, 20.721], [-2.516, 7.158, 24.193], [-2.517, 8.826, 25.438], [-2.517, 8.826, 27.172], [-1.072, 7.992, 27.669], [-2.516, 8.826, 22.948], [-2.515, 8.826, 21.214], [-1.07, 7.992, 20.718], [-0.006, -0.007, 17.176], [-1.242, 3.582, 17.176], [-3.719, 0.718, 17.18], [-6.183, -2.146, 17.176], [-2.478, 7.149, 17.18], [-4.956, 4.286, 17.18], [-7.426, 1.43, 17.18], [-1.652, 1.432, 15.476], [-2.894, 5.007, 15.47], [-5.366, 2.145, 15.47], [-7.84, -0.716, 15.475], [-4.124, -1.428, 15.47], [-6.606, 5.718, 15.475], [-0.413, 7.859, 15.47], [-2.063, -0.713, 13.78], [-3.302, 2.86, 13.78], [-5.78, -0.0, 13.78], [-8.256, -2.86, 13.784], [-4.543, 6.435, 13.78], [-7.018, 3.575, 13.78], [-0.826, 5.717, 13.78], [0.0, 0.0, 10.516], [-1.238, 3.575, 10.516], [-3.715, 0.715, 10.516], [-6.191, -2.145, 10.516], [-2.476, 7.149, 10.516], [-4.953, 4.29, 10.516], [-7.43, 1.43, 10.516], [-1.651, 1.43, 8.826], [-2.889, 5.004, 8.826], [-5.366, 2.145, 8.826], [-7.842, -0.715, 8.826], [-4.128, -1.43, 8.826], [-6.604, 5.719, 8.826], [-0.413, 7.864, 8.826], [-2.064, -0.715, 7.116], [-3.302, 2.86, 7.116], [-5.779, 0.0, 7.116], [-8.255, -2.86, 7.116], [-4.54, 6.434, 7.116], [-7.017, 3.575, 7.116], [-0.826, 5.719, 7.116]]}}], "run_times": ["starting structure from the learned potential PET-MAD (126 atoms): 53 s on 16 vCPUs (AMD EPYC).", "r²SCAN+rVV10 relaxation in our DFT code (126 atoms): 441 s on 60 vCPUs (AMD EPYC).", "r²SCAN+rVV10 single point in our DFT code (126 atoms): 149 s on 60 vCPUs (AMD EPYC).", "r²SCAN+rVV10 single points on the whole and its two parts in our DFT code (126 atoms): 106 s on 60 vCPUs (AMD EPYC)."]}